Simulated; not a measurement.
{"formula": "CsHSeO4", "space_group": "P2_1/c", "property": "lattice thermal conductivity", "of": {"temperature_K": 600}, "method": {"name": "the phonons' Boltzmann equation with three-phonon, four-phonon and isotope scattering, and wave-like tunnelling between branches, on forces from r²SCAN", "program": "The DFT code, phono3py 4.13 and FourPhonon 1.3, with our own scripts for the force constants", "known_error": "In our tests near 300 K, some in PBEsol, crystals that were too anharmonic for this method or had imaginary modes came out at 0.3 to 4 times the measured value."}, "notes": ["The crystal is taken as perfectly ordered, and any mixing of its elements on one kind of site, as in a solid solution, would usually lower the conductivity, and greatly if their masses differ widely.", "Wavevectors q are in the reciprocal axes of the conventional cell.", "The remaining notes are on the crystal's structure and ground state.", "The gap in r²SCAN is typically 20 to 30% too narrow, by our tests."], "caution": "Some of these results are doubtful; see the notes after them.", "structure": {"cell": {"a": 8.008, "b": 8.534, "c": 7.765, "beta": 111.24}, "sites": [["Cs", "4e", 0.2082, 0.1285, 0.2075], ["H", "4e", 0.3915, 0.7065, 0.9656], ["Se", "4e", 0.2548, 0.627, 0.2237], ["O", "4e", 0.1097, 0.734, 0.6396], ["O", "4e", 0.1779, 0.0177, 0.8078], ["O", "4e", 0.3516, 0.5671, 0.0817], ["O", "4e", 0.4358, 0.7097, 0.4003]], "relaxed_in": "r²SCAN", "starting_structure": "a calculated one from the Materials Project"}, "values": {"conductivity_W_per_m_K": null}, "ground_state": {"method": "r²SCAN", "program": "dft", "energy_above_hull_meV_per_atom": 0, "magnetic_order": "none"}, "notes_on_the_results": {"notes": ["The conductivity isn't settled, since at 600 K the calculated widths of its phonons are on average 67.3% of their frequencies, counting none as over 100%, and we trust this perturbation theory only up to 8%. Without four-phonon scattering, whose calculated rates are unsure once they are so high, the mean width would be 8.4%. The fitted force constants give no imaginary phonon.", "The solution itself came to 1.68 W/(m K), as a mean over directions. That and the figures below may be far off, and count as no values. In our tests, crystals that were too anharmonic mostly came out at 0.4 to 0.9 times their measured conductivities, but CuI at 4 times. The force constants were fitted to the forces in 70 randomly displaced supercells, with Born charges found by perturbation theory with r²SCAN.", "By direction, the solution came to 1.59 W/(m K) along a, 2.05 along b and 1.79 along c, and its principal values are 0.96, 2.03 and 2.05. The lowest lies 29° from the normal to b and c.", "The heat capacity is 1.98 MJ/(m³ K). In displacements as large as classical thermal motion's, the cubic forces are 25% of the harmonic ones. The strongest bonds set that figure, which says little of a loosely held atom. Over all the modes, most of which carry little heat, the phonons' widths are on average 67.3% of their frequencies, and would be 8.4% without four-phonon scattering. Four-phonon collisions make 73% of the scattering of those that carry the heat.", "Half of the heat is carried by phonons below 38 cm⁻¹, and nine tenths below 373, in a spectrum that reaches 2923 and whose widest gap runs from 1288 to 2809. Half is carried by free paths of over 0.29 nm, in modes that hold 1.4% of the heat capacity. Half is carried by phonons that are faster than 1.4 km/s, and half by those that live longer than 0.22 ps. These medians follow whichever modes still carry the heat, so more scattering can raise them. Those figures are of the mean over directions. In the worst one, half of the heat is carried by modes that hold 0.72% of the heat capacity, and the carriers' velocities have a median component that way of 0.82 km/s, and their lifetimes a median of 0.24 ps. In the best, those are 0.18%, 1.1 km/s and 0.53 ps.", "By frequency, in steps of 50 cm⁻¹ from zero, the shares of the heat are 53, 4, 0, 1, 0, 1, 26, 9 and 4%, with 2% above 450. By branch, counted from the lowest at each wavevector, the first 6 carry 15, 22, 12, 1, 1 and 0%, and the other 78 together 49%.", "These are the 8 modes with the largest shares of the heat on this mesh of 175 wavevectors, each with its number of equivalent wavevectors, its frequency, speed and lifetime, and their joint share: branch 2 at q = (0, 0, 1/7), ×2, 11 cm⁻¹, 1.7 km/s, 3.0 ps, 4.5%; branch 1 at q = (0, 1/5, 0), ×2, 10 cm⁻¹, 1.2 km/s, 4.3 ps, 4.3%; branch 3 at q = (1/5, 0, 0), ×2, 26 cm⁻¹, 2.9 km/s, 0.61 ps, 3.7%; branch 3 at q = (0, 1/5, 0), ×2, 23 cm⁻¹, 2.7 km/s, 0.57 ps, 2.9%; branch 2 at q = (0, 1/5, 0), ×2, 12 cm⁻¹, 1.6 km/s, 1.6 ps, 2.6%; branch 2 at q = (1/5, 1/5, −1/7), ×4, 21 cm⁻¹, 1.7 km/s, 0.58 ps, 2.0%; branch 3 at q = (1/5, 0, −1/7), ×2, 26 cm⁻¹, 2.7 km/s, 0.35 ps, 1.8%; branch 2 at q = (1/5, 1/5, 0), ×4, 20 cm⁻¹, 1.7 km/s, 0.54 ps, 1.8%. The modes nearest Γ also stand for the longer waves that the mesh misses, so their shares, and those of the lowest frequencies, depend on the mesh. The four-phonon rates are sampled at random, so the lifetime and share of a mode that is scattered mostly that way can be far off.", "It would be 9% higher without four-phonon scattering, the same with one isotope of each element, and the same by relaxation times, which treat every collision as resisting the flow. Tunnelling between modes gives 98% of it, or 1.7 W/(m K), which is left out of the shares of the heat above. In grains of 100 nm, whose walls scatter every phonon, it is 1.68 W/(m K), or 100% as much. That includes 1.7 W/(m K) of tunnelling, which was calculated again with the walls' scattering added to the modes' widths. Of the heat in those grains, tunnelling aside, half is carried below 40 cm⁻¹ and nine tenths below 373, and the lowest three branches carry 49%. With tunnelling, the conductivity within such a grain is 1.59 W/(m K) along a, 2.05 along b and 1.78 along c. Tunnelling isn't calculated again for the mean values without four-phonon scattering and with one isotope of each element, but is held at 1.7 W/(m K).", "By the fitted force constants, the lowest optical mode at Γ is 36 cm⁻¹, with 64% of its kinetic energy on Cs, 19% on Se and 17% on O; and the lowest mode of the waves that double the cell, at q = (1/2, 0, 0), is 20 cm⁻¹, moving the atoms mostly along b, with 56% of its kinetic energy on Cs, 25% on Se and 19% on O. Under 40 cm⁻¹ the fit can be off by tens of cm⁻¹, and can hide a weak instability. A mode can be low because its atoms are heavy, so these shares needn't show which atom is held most loosely.", "At 600 K its phonons are strongly damped. Heat then also shifts their frequencies, which is left out, and can change the value by a third or more. The widths and the four-phonon share may be too high, and the conductivity too low, since the crystal has stiff bonds, with phonons up to 2923 cm⁻¹, and where such bonds swing, as in a molecular ion, this method can overstate four-phonon scattering. Hydrogen's zero-point motion is large, and its effect on the force constants is left out. In our test, r²SCAN gave LiH 1.5 times its measured conductivity, and NaH 3 times a pressed pellet's.", "A separate calculation of its harmonic spectrum, by frozen waves, found no imaginary mode at its own wavevectors."]}, "run_times": {"this_property": ["Drawing of randomly displaced supercells: 3 s on 4 vCPUs (AMD EPYC).", "r²SCAN single point, 74 runs: from 5 s (84 atoms, 2 k-points) to 28 s (140 atoms, 4 k-points) on 16 vCPUs, summing to 17 min.", "r²SCAN DFPT permittivity and Born charges with their ground state (28 atoms, 3×3×3 k-mesh, further k-points of its own for the field's response): 22 s on 16 vCPUs (AMD EPYC).", "phono3py and FourPhonon, phonon Boltzmann transport with three-phonon scattering and randomly sampled four-phonon processes, after a fit of force constants to given forces (28 atoms, 175 three-phonon q-points): 7.6 min on 16 vCPUs (AMD EPYC).", "Together these used 6.8 vCPU-hours."]}}